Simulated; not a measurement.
{"formula": "GdAg6O8Cl", "space_group": "Fm-3m", "property": "electric field gradients and quadrupole couplings", "method": {"name": "r²SCAN", "program": "dft", "known_error": "In our tests on 74 crystals, none a known magnet or with a U, 83 quadrupole couplings lay typically 10% from the measured ones, but small ones can be far off, and in four salts with nearly degenerate d orbitals Fe's Mössbauer splittings were mostly 1.6 to 3 times too large."}, "notes": ["The gradients are for atoms at rest. Vzz is the tensor's principal value of largest size. A coupling is the size of eQVzz/h, for the isotope's tabulated quadrupole moment Q (Stone, IAEA, INDC(NDS)-0833, 2021).", "Spin–orbit coupling is left out, which can move the gradients at and beside Gd. In our tests it moved some heavy elements' by next to nothing, and Bi's in Bi₂Se₃ by over half.", "The gradients are those of the magnetic state, whose order, uneven filling of the orbitals or slight distortion can give a site a gradient or an asymmetry that the structure's symmetry forbids. Where it makes a site's atoms differ, the largest is given. An NQR line leaves out the hyperfine field of that order, which would split it.", "The remaining notes are on the crystal's structure and ground state.", "Without a U, r²SCAN can turn an insulating oxide or halide with moments into a metal.", "r²SCAN can choose the wrong magnetic order in a metal."], "caution": "Some of these results are doubtful; see the notes after them.", "structure": {"cell": {"a": 9.927}, "sites": [["Ag", "24d", 0, 0.25, 0.25], ["Gd", "4a", 0, 0, 0], ["Cl", "4b", 0.5, 0.5, 0.5], ["O", "32f", 0.1403, 0.1403, 0.1403]], "relaxed_in": "r²SCAN", "starting_structure": "a guess, made by putting other elements into another crystal's structure, and relaxing or resizing it with learned potentials"}, "values": {"sites": {"Ag": {"Vzz_1e21_V_per_m2": 4.07, "asymmetry": 0.56}, "Gd": {"Vzz_1e21_V_per_m2": 0.0}, "Cl": {"Vzz_1e21_V_per_m2": 0.0}, "O": {"Vzz_1e21_V_per_m2": -12.3, "asymmetry": 0.0, "Vzz_axis": "along ⟨111⟩", "isotope": "17O", "quadrupole_coupling_size_MHz": 7.64, "highest_NQR_line_MHz": 2.29}}}, "ground_state": {"method": "r²SCAN", "program": "dft", "energy_above_hull_meV_per_atom": 0, "magnetic_order": "ferromagnetic", "kind_of_order_is_decided_in_this_method": false}, "notes_on_the_results": {"notes": ["Among the atoms of O, Vzz lies along 4 different directions.", "By Löwdin's projections, O's p orbital along the axis of Vzz holds 1.82 electrons, and the two across it 1.57 each on average. These counts move charge from anions to cations, so they compare only between sites with like neighbours, and to about 0.03 electron. In our tests such counts followed large changes of a gradient, but not always those of about 10%.", "At Ag, a coarser mesh of k-points may change the gradient by up to a quarter, or by 0.04 × 10²¹ V/m² where it is small.", "The remaining notes are on the crystal's structure and ground state.", "The magnetic order is undecided, since the lowest states are too close to rank with confidence."]}, "run_times": {"this_property": ["r²SCAN single point with electric field gradients (16 atoms, 9×9×9 k-mesh, spin-polarised): 41 s on 16 vCPUs (Intel Xeon).", "r²SCAN single point with electric field gradients (16 atoms, 7×7×7 k-mesh, spin-polarised): 60 s on 4 vCPUs (Intel Xeon).", "r²SCAN single point (16 atoms, 8×8×8 k-mesh, spin-polarised): 59 s on 16 vCPUs (Intel Xeon).", "Together these used 31 vCPU-minutes."]}}